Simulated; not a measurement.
{"material": "amorphous SiO₂/largely crystalline HfO₂ with an oxide layer of 75% Li and 25% Ga", "family": "dipole layers between amorphous silica and largely crystalline hafnia", "design": {"dopant": "Li", "codopant": "Ga", "share": 25}, "added_cations_1e14_per_cm2": {"Ga": 1.81, "Li": 5.44}, "method": "Learned potentials made this structure. NEP89 quenched the two films, and PET-MAD relaxed them, and then, with every mass set to 25 u, melted the middle of the stack at 5000 K, held it at 3200 K for 4.5 ps, cooled it to 1400 K in 9 ps and then to 100 K, and relaxed it. r²SCAN at 500 eV (PAW, Γ point, dipole correction) then relaxed it for up to 12 steps, towards 0.12 eV/Å. Atoms tagged 0 stayed where the potentials put them, and those tagged 2 moved as one body. The undoped stacks' and crystalline oxides' values were calculated beforehand in the DFT code, with the same PAW files. A threshold shift is the vacuum step of a blank, which is the same stack with a layer of HfO₂, less this stack's.", "check_against_measurements": "This method missed its check: for six elements, differences between mean shifts were 0.32 V off, where 0.25 was allowed and predicting no change gives 0.44. That supports a large change's direction, and not its size. The other quantities are unchecked. No measured shift was compared for Ga. No measured shift was compared for Li.", "limits": "There is no silicon channel, gate metal or fixed charge, and the layer was put at the interface by hand. The potentials have no explicit long-range electrostatics. PET-MAD's energies favour large dipoles more than r²SCAN's do, so it probably exaggerates differences between layers. The slab's free faces can set its gap. The melt's height is fixed by an assumed volume for each oxide, which the added thickness mostly repeats.", "note": "This is one small glass. Its step scatters from glass to glass by 0.6 to 1.2 V, depending on the layer, so only the mean of many is a prediction. A state's shares are as the DFT code divides it among the atoms, and another division would give other shares.", "zero_of_the_shifts": "The blank only adds HfO₂ to HfO₂, which should shift nothing, yet its vacuum step lies 0.26 ± 0.05 V from that of the stack with no layer, for an unknown cause. So the zero of these shifts is unsure by about that much, and those from the blank were mostly more negative than the measured ones.", "threshold_shift_of_all_cells_V": {"mean": -0.715, "standard_error": 0.075, "cells": 126, "mean_from_the_stack_with_no_layer": -0.449}, "r2SCAN": {"vacuum_step_hafnia_less_silica_eV": -0.728, "slab_gap_eV": 4.24, "highest_filled_state_shares": {"O": 0.94, "Si": 0.0, "Hf": 0.05, "Ga": 0.01, "Li": 0.0}, "lowest_empty_state_shares": {"O": 0.56, "Si": 0.04, "Hf": 0.28, "Ga": 0.09, "Li": 0.02}, "threshold_shift_V": -0.637, "largest_force_left_eV_per_angstrom": 0.071, "dopants": {"Ga": {"effective_coordination_number": 4.2, "oxygen_bond_angstrom": 1.895, "share_of_its_oxygens_on_Si": 0.57, "share_of_its_oxygens_on_Hf": 0.57}, "Li": {"effective_coordination_number": 2.57, "oxygen_bond_angstrom": 1.9, "share_of_its_oxygens_on_Si": 0.67, "share_of_its_oxygens_on_Hf": 0.5}}, "Si_O_Si_bridges": 39, "oxygens_on_one_Si": 18, "O_O_bonds": 0}, "structure_from_the_learned_potentials": {"cell_angstrom": [10.5, 10.5, 28.0], "elements": "O O O O O Si Si O Si Si Si Si O O O O O O Si O O O Si O Si Si O Si Si O O O O O O Si O O O O Si O O O O Si Si Si O O O Si Si Si O O O O O O O Si O O O Si O O Si Si O O Hf O O O Hf Hf O O O O Hf O O Hf O O Hf O Hf O O O Hf O O O O O Hf Hf O O O O O O O Hf O O O O O O O Hf Hf Hf Hf O O O O O Hf O O Hf Hf O O Hf Hf O O Hf Hf O Hf Hf O O O Ga Li Ga Li O O Li Li Li Li O O O", "tags": "00011101110100101100001110110011101000110001010010101100001001111000111112211211212111211122221112222112222221121112112221112222221211211211122111111111111111", "positions_angstrom": [[0.65, 7.372, 8.705], [7.923, 1.244, 8.934], [8.606, 9.774, 5.921], [3.035, 5.288, 15.71], [1.57, 0.893, 11.513], [7.551, 7.036, 10.071], [7.054, 9.508, 6.364], [7.355, 5.715, 11.002], [8.283, 2.809, 9.289], [6.35, 4.453, 11.005], [3.577, 5.791, 7.296], [6.141, 8.337, 12.169], [9.646, 9.429, 8.229], [1.666, 3.479, 5.369], [9.027, 7.63, 10.192], [0.365, 2.667, 7.467], [0.253, 4.814, 12.661], [5.327, 5.471, 17.46], [6.63, 6.561, 7.099], [2.725, 1.775, 6.99], [2.504, 6.864, 6.697], [7.392, 6.573, 8.544], [7.173, 2.02, 16.183], [0.571, 9.713, 13.211], [7.308, 2.632, 13.122], [6.426, 0.661, 8.671], [5.484, 0.563, 9.988], [9.765, 4.396, 13.817], [10.016, 9.482, 6.66], [9.395, 3.806, 5.596], [9.619, 2.901, 10.109], [6.324, 3.857, 12.548], [5.581, 9.841, 12.338], [0.58, 0.2, 6.478], [6.911, 2.056, 14.573], [1.262, 1.297, 7.48], [8.175, 3.65, 7.909], [7.003, 2.709, 5.67], [6.906, 3.308, 10.054], [4.84, 4.851, 10.57], [0.353, 3.848, 6.32], [1.536, 0.612, 8.909], [5.041, 6.431, 7.388], [5.837, 1.388, 16.782], [3.737, 4.37, 6.55], [3.224, 7.518, 12.315], [5.783, 1.675, 5.979], [3.136, 2.977, 5.985], [8.802, 3.187, 13.24], [4.432, 2.27, 5.252], [3.069, 5.408, 18.925], [7.929, 3.869, 6.323], [3.235, 5.066, 10.297], [1.304, 9.817, 11.795], [6.676, 9.743, 7.936], [6.801, 7.912, 6.194], [5.627, 1.62, 7.614], [6.175, 0.134, 5.537], [2.801, 6.308, 11.277], [0.434, 5.36, 6.937], [0.163, 8.031, 6.244], [10.181, 8.457, 9.424], [0.362, 9.286, 10.602], [7.089, 1.43, 12.049], [2.71, 8.955, 11.761], [0.928, 6.899, 7.15], [2.892, 5.455, 8.727], [7.207, 5.324, 6.212], [5.67, 0.76, 11.621], [4.52, 4.822, 16.2], [2.437, 3.75, 10.826], [2.478, 7.124, 13.686], [8.552, 0.004, 18.573], [1.419, 0.171, 20.735], [10.163, 8.277, 22.745], [7.826, 8.793, 17.735], [6.031, 7.619, 17.435], [3.166, 1.588, 21.219], [4.35, 7.567, 16.269], [6.445, 3.722, 19.05], [6.667, 0.218, 22.69], [0.809, 1.469, 16.385], [10.164, 6.836, 21.222], [2.95, 3.802, 13.718], [6.908, 7.21, 15.557], [7.904, 4.997, 18.792], [4.914, 7.951, 20.932], [5.056, 9.195, 18.169], [9.973, 2.715, 17.315], [8.483, 1.147, 16.748], [4.915, 9.424, 22.32], [8.426, 5.423, 20.736], [3.165, 0.219, 22.691], [8.412, 7.949, 20.934], [2.644, 2.34, 12.393], [8.433, 6.016, 17.119], [6.831, 1.033, 19.157], [6.661, 8.277, 22.748], [4.915, 2.702, 20.928], [6.667, 5.467, 22.691], [4.915, 4.174, 22.319], [1.107, 5.351, 18.547], [6.443, 8.103, 10.573], [10.168, 5.468, 22.695], [3.165, 5.469, 22.693], [3.166, 8.279, 22.746], [8.426, 0.171, 20.736], [1.418, 5.421, 20.736], [10.167, 0.217, 22.693], [0.781, 10.393, 15.064], [5.683, 4.717, 15.067], [8.416, 2.7, 20.933], [9.78, 4.166, 18.699], [10.278, 9.487, 18.154], [1.318, 3.71, 17.386], [1.415, 7.949, 20.935], [10.141, 6.742, 19.132], [2.068, 3.155, 15.54], [3.164, 6.839, 21.22], [6.663, 6.838, 21.222], [1.416, 9.424, 22.321], [4.839, 7.411, 12.54], [3.602, 1.914, 19.047], [1.05, 6.753, 17.007], [4.92, 0.175, 20.735], [10.167, 3.027, 22.743], [8.416, 9.423, 22.321], [6.664, 3.028, 22.744], [1.418, 2.7, 20.931], [1.418, 4.173, 22.32], [9.68, 7.768, 17.385], [3.168, 3.027, 22.745], [7.517, 8.108, 12.943], [2.574, 7.345, 15.713], [6.664, 1.59, 21.22], [10.003, 1.496, 18.958], [7.865, 3.514, 16.563], [8.419, 4.173, 22.32], [5.065, 0.587, 18.457], [6.77, 6.695, 19.153], [4.482, 3.95, 18.899], [10.167, 1.586, 21.219], [4.916, 5.424, 20.734], [2.078, 9.294, 15.824], [4.439, 1.692, 12.065], [7.388, 5.315, 15.674], [1.039, 0.206, 18.804], [8.333, 7.669, 14.477], [1.925, 5.358, 13.053], [1.992, 1.48, 14.207], [4.002, 3.385, 16.828], [0.109, 4.184, 10.935], [4.774, 4.517, 13.5], [0.284, 1.359, 10.094], [3.346, 0.868, 9.082], [0.105, 3.787, 15.11], [9.69, 8.513, 15.39], [8.722, 5.608, 14.339]]}, "structure_after_r2SCAN": {"cell_angstrom": [10.5, 10.5, 28.0], "elements": "O O O O O Si Si O Si Si Si Si O O O O O O Si O O O Si O Si Si O Si Si O O O O O O Si O O O O Si O O O O Si Si Si O O O Si Si Si O O O O O O O Si O O O Si O O Si Si O O Hf O O O Hf Hf O O O O Hf O O Hf O O Hf O Hf O O O Hf O O O O O Hf Hf O O O O O O O Hf O O O O O O O Hf Hf Hf Hf O O O O O Hf O O Hf Hf O O Hf Hf O O Hf Hf O Hf Hf O O O Ga Li Ga Li O O Li Li Li Li O O O", "tags": "00011101110100101100001110110011101000110001010010101100001001111000111112211211212111211122221112222112222221121112112221112222221211211211122111111111111111", "positions_angstrom": [[0.65, 7.372, 8.705], [7.923, 1.244, 8.934], [8.606, 9.774, 5.921], [2.757, 5.449, 15.686], [1.482, 0.957, 11.513], [7.514, 7.07, 10.066], [7.054, 9.508, 6.364], [7.288, 5.758, 11.0], [8.25, 2.824, 9.299], [6.285, 4.496, 10.982], [3.577, 5.791, 7.296], [6.058, 8.393, 12.107], [9.646, 9.429, 8.229], [1.666, 3.479, 5.369], [8.997, 7.65, 10.19], [0.365, 2.667, 7.467], [0.056, 5.021, 12.659], [5.043, 5.651, 17.429], [6.63, 6.561, 7.099], [2.725, 1.775, 6.99], [2.504, 6.864, 6.697], [7.392, 6.573, 8.544], [6.91, 2.198, 16.18], [0.492, 9.761, 13.202], [7.186, 2.719, 13.125], [6.426, 0.661, 8.671], [5.467, 0.603, 9.982], [9.579, 4.56, 13.812], [10.016, 9.482, 6.66], [9.395, 3.806, 5.596], [9.579, 2.941, 10.13], [6.212, 3.926, 12.528], [5.499, 9.892, 12.306], [0.58, 0.2, 6.478], [6.719, 2.173, 14.56], [1.262, 1.297, 7.48], [8.175, 3.65, 7.909], [7.003, 2.709, 5.67], [6.866, 3.347, 10.042], [4.774, 4.882, 10.556], [0.353, 3.848, 6.32], [1.536, 0.612, 8.909], [5.041, 6.431, 7.388], [5.556, 1.586, 16.758], [3.737, 4.37, 6.55], [3.146, 7.59, 12.287], [5.783, 1.675, 5.979], [3.136, 2.977, 5.985], [8.672, 3.292, 13.253], [4.432, 2.27, 5.252], [2.777, 5.572, 18.899], [7.929, 3.869, 6.323], [3.168, 5.102, 10.312], [1.239, 9.876, 11.794], [6.676, 9.743, 7.936], [6.801, 7.912, 6.194], [5.627, 1.62, 7.614], [6.175, 0.134, 5.537], [2.731, 6.373, 11.254], [0.434, 5.36, 6.937], [0.163, 8.031, 6.244], [10.168, 8.455, 9.424], [0.335, 9.302, 10.595], [7.008, 1.496, 12.068], [2.662, 9.04, 11.736], [0.928, 6.899, 7.15], [2.892, 5.455, 8.727], [7.207, 5.324, 6.212], [5.596, 0.824, 11.62], [4.251, 4.992, 16.165], [2.34, 3.817, 10.864], [2.371, 7.245, 13.651], [8.258, 0.188, 18.57], [1.111, 0.375, 20.715], [9.855, 8.48, 22.725], [7.572, 8.983, 17.698], [5.793, 7.806, 17.391], [2.858, 1.791, 21.198], [4.084, 7.741, 16.256], [6.17, 3.928, 19.045], [6.36, 0.422, 22.669], [0.531, 1.617, 16.348], [9.856, 7.04, 21.201], [2.798, 3.888, 13.723], [6.656, 7.399, 15.474], [7.624, 5.208, 18.772], [4.607, 8.154, 20.911], [4.826, 9.381, 18.132], [9.713, 2.883, 17.299], [8.2, 1.32, 16.758], [4.608, 9.628, 22.3], [8.118, 5.626, 20.715], [2.857, 0.422, 22.671], [8.104, 8.152, 20.913], [2.55, 2.387, 12.436], [8.122, 6.235, 17.094], [6.528, 1.215, 19.133], [6.354, 8.48, 22.728], [4.607, 2.906, 20.908], [6.359, 5.671, 22.67], [4.608, 4.377, 22.298], [0.82, 5.523, 18.517], [6.383, 8.142, 10.514], [9.86, 5.671, 22.675], [2.858, 5.672, 22.673], [2.858, 8.482, 22.725], [8.119, 0.374, 20.715], [1.11, 5.624, 20.716], [9.86, 0.42, 22.673], [0.547, 10.515, 15.042], [5.427, 4.888, 15.043], [8.108, 2.903, 20.913], [9.494, 4.362, 18.646], [9.999, 9.667, 18.178], [1.061, 3.85, 17.393], [1.107, 8.153, 20.914], [9.83, 6.914, 19.105], [1.846, 3.273, 15.559], [2.856, 7.042, 21.2], [6.355, 7.042, 21.201], [1.108, 9.627, 22.3], [4.762, 7.468, 12.488], [3.316, 2.108, 19.018], [0.788, 6.926, 16.991], [4.612, 0.379, 20.714], [9.86, 3.23, 22.722], [8.108, 9.626, 22.3], [6.356, 3.232, 22.724], [1.11, 2.903, 20.911], [1.11, 4.376, 22.3], [9.428, 7.964, 17.385], [2.86, 3.231, 22.724], [7.443, 8.178, 12.861], [2.33, 7.498, 15.68], [6.357, 1.793, 21.199], [9.714, 1.681, 18.945], [7.592, 3.696, 16.535], [8.111, 4.376, 22.299], [4.77, 0.772, 18.428], [6.47, 6.896, 19.128], [4.21, 4.145, 18.887], [9.859, 1.79, 21.198], [4.609, 5.627, 20.714], [1.83, 9.455, 15.859], [4.347, 1.74, 12.048], [7.122, 5.496, 15.642], [0.751, 0.405, 18.791], [8.144, 7.798, 14.46], [1.774, 5.458, 13.076], [1.804, 1.59, 14.212], [3.738, 3.554, 16.792], [0.036, 4.275, 10.955], [4.625, 4.565, 13.456], [0.268, 1.424, 10.07], [3.326, 0.82, 9.197], [-0.082, 3.97, 15.1], [9.473, 8.702, 15.368], [8.504, 5.74, 14.333]]}, "run_times": ["melt and quench of 2 cells with the learned potential PET-MAD, 64 runs (158 atoms): 2,067 to 6,569 s each on 4 vCPUs (AMD EPYC, Intel Xeon).", "r²SCAN relaxation, 126 runs (158 atoms): 96 to 869 s each on 16 vCPUs (AMD EPYC, Intel Xeon).", "HSE06 single point, 4 runs (158 atoms): 362 to 880 s each on 16 vCPUs (AMD EPYC, Intel Xeon)."]}